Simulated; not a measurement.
{"formula": "Ba2Rh3Ir2B4", "space_group": "Fmmm", "property": "optical response and colour of a metal", "method": {"name": "r²SCAN", "program": "dft", "known_error": "In our tests on 21 metals, its reflectance near 633 nm missed the measured one by 4 percentage points in the median, but by 19 to 28 in copper, TiN and AuAl₂, and in an earlier test by 38 in VN."}, "notes": ["The spectrum is that of independent particles, without local fields or spin–orbit coupling. The free electrons' damping isn't calculated, but taken as 0.1 eV. The transitions between bands are smeared by 0.1 eV, and their lifetimes, which would smooth peaks and dips, are left out.", "A reflectance is a flat surface's at normal incidence, and the colour is that of its mirror reflection in daylight. They and ε are means over polarisations. The film is free-standing and has that mean ε, and the sunlight is AM1.5G. The sphere is far smaller than the wavelength, and a value for a range is a mean over photon energy.", "The lowest plasmon is taken as the first energy at which ε₁ rises through zero with an ε₂ under 2, or under 5 if that zero is sharp. The strongest peak of energy loss can lie far higher. Over 8 eV ε₁ often grazes zero, so the plasmon can be many eV wide, and another zero could have counted. Its energy hasn't been tested against measurement."], "structure": {"cell": {"a": 5.599, "b": 10.525, "c": 11.311}, "sites": [["Ba", "8i", 0, 0, 0.357], ["Rh", "4a", 0, 0, 0], ["Rh", "8e", 0.25, 0.25, 0], ["Ir", "8f", 0.25, 0.25, 0.25], ["B", "16m", 0, 0.1677, 0.1283]], "relaxed_in": "r²SCAN", "starting_structure": "a calculated one, made by putting other elements into a structure from the Materials Project or the Crystallography Open Database and relaxing it with the learned potential PET-OMat"}, "values": {"unscreened_plasma_energy_of_free_electrons_eV": 3.0, "least_unscreened_plasma_energy_over_polarisations_eV": 2.64, "polarisation_of_plasmon_and_onset": "along a", "lowest_plasmon_eV": 13.1, "interband_onset_eV": null, "reflectance_percent": {"450 nm": 41, "550 nm": 45, "633 nm": 46, "650 nm": 46}, "permittivity_at_633_nm": {"ε1": 6.0, "ε2": 15}, "interband_ε2": {"0.5 eV": 23, "0.75 eV": 20, "1 eV": 22, "1.25 eV": 21, "1.5 eV": 19, "2 eV": 15, "3 eV": 11, "5 eV": 9.1}, "colour_CIELAB": {"L*": 73, "a*": -1, "b*": 5, "C*": 5}, "sunlight_absorbed_by_an_opaque_piece_percent": 52, "daylight_through_a_10_nm_film_percent": 29, "width_of_hyperbolic_range_eV": 0.0, "absorption_of_a_small_sphere_in_water_um2_per_um3": {"400 to 700 nm": 16, "700 to 1350 nm": 5.3}, "mean_interband_ε2_from_800_to_2500_nm": 21}, "ground_state": {"method": "r²SCAN", "program": "dft", "energy_above_hull_meV_per_atom": 7, "magnetic_order": "none"}, "notes_on_the_results": {"notes": ["The free electrons' plasma energy is 3.00 eV (3.2 along a, 2.6 along b and 3.1 along c). The plasmon is given for light polarised along a, where the crystal conducts best. That polarisation's ε₁ first rises through zero at 0.67 eV, but with an ε₂ of 21 that is too damped to count as a plasmon. The lowest zero that is sharp, or has little loss, is the plasmon at 13.10 eV.", "For light polarised along a, the ε₂ of the transitions between bands is already over 1 at 0.3 eV, the lowest energy that is looked at, so no onset is given. A clear window, in which it stays under 1 just above the plasmon, is looked for only where the plasmon lies under 5 eV.", "At 633 nm, by axis, ε is 9.1 + 14i along a, −1.3 + 9.8i along b and 10 + 22i along c. Depending on the polarisation, it reflects 42% along a, 45% along b and 50% along c, a contrast of 8 points.", "The absorption of a small sphere of it in water has no strong, clear peak between 0.5 and 5 eV, but rises to 44 μm² per μm³ by 5 eV. The sphere's plasmon needs ε₁ near −3.5 and a small ε₂.", "From 5.29 eV to 6.97 eV, ε₁ is negative for one polarisation and positive for another, and that is the widest of several such stretches. But to count as hyperbolic it has to be larger in size than ε₂ in both, and no such range is 0.05 eV wide. Within that stretch it comes nearest at 6.28 eV, where ε is −1.2 + 6.3i along a, 2.2 + 5.7i along b and 0.03 + 8.6i along c."]}, "run_times": {"this_property": ["r²SCAN single point with independent-particle optics (11 atoms, 360 k-points, 145 bands, k·p interpolation between the k-points): 2.6 min on 4 vCPUs (AMD EPYC)."]}}